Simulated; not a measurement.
{"formula": "Sr5V3O13", "space_group": "P6_3/m", "property": "Bader charges", "method": {"name": "r²SCAN, with Bader's analysis of the density", "program": "our DFT code", "known_error": "In our tests on over 100 crystals, our DFT code's and VASP's mean charges of an element differed by 0.01 e in the median, and by about 0.3 e at most, in perchlorates, where our DFT code's match a calculation with all the electrons."}, "notes": ["Sites are numbered by element in the order of the structure's list, and are given only where an element's atoms differ by 0.05 e or more.", "A Bader charge is not an oxidation state: in a salt it's usually smaller, and in an alloy it also counts how the atoms share the space.", "Our own script averages the atoms' charges, and gives any maximum of the density on a bond between two like atoms of a non-metal or metalloid to those atoms.", "The remaining notes are on the crystal's structure and ground state.", "Where the moments lie on non-metals, the gap in r²SCAN can be far narrower than a hybrid functional's.", "r²SCAN can choose the wrong magnetic order, or give one to a crystal that really has none."], "structure": {"cell": {"a": 10.072, "c": 7.426}, "sites": [["Sr", "4f", "1/3", "2/3", 0.0014], ["Sr", "6h", 0.0097, 0.2561, 0.25], ["V", "6h", 0.3996, 0.3665, 0.25], ["O", "2a", 0, 0, 0.25], ["O", "6h", 0.1625, 0.6787, 0.25], ["O", "6h", 0.5327, 0.1292, 0.25], ["O", "12i", 0.094, 0.3433, 0.5669]], "relaxed_in": "r²SCAN", "starting_structure": "a calculated one from the Alexandria database"}, "values": {"mean_charges_e": {"Sr": 1.67, "V": 2.22, "O": -1.15}, "charges_of_unlike_sites_e": {"O1": -0.83, "O2": -1.2, "O3": -1.2, "O4": -1.16}, "mean_basin_volumes_Å3": {"Sr": 17.1, "V": 7.5, "O": 16.8}}, "ground_state": {"method": "r²SCAN", "program": "our DFT code", "energy_above_hull_meV_per_atom": 20, "magnetic_order": "antiferromagnetic"}, "run_times": {"this_property": ["Our DFT code, r²SCAN single point with Bader charges (42 atoms, 80 k-points, spin-polarised): 74 s on 16 vCPUs (AMD EPYC)."]}}